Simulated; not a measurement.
{"series": "exchange with a surface group, as the crystal changes (reaction: Zn(CH₃)₂(g) + H* → ZnCH₃* + CH₄(g); face: (001)-2×2; cover of the other sites: H; at a surface P atom)", "what_changes": "the crystal", "about": "These values are gathered from the members' own records, and the series may have further members that aren't given here. A pair of members is compared in the methods that have both. The methods disagree on it if two put it in opposite orders, each by more than any stated margin, and it's otherwise too close to tell if one is within that margin. Signs are counted likewise. A percentage is null where the mean size is within the margin. Agreement between methods doesn't show that they're right.", "quantities": [{"quantity": "the barrier from the lowest earlier minimum on the surface to the saddle, in eV", "methods_and_checks": ["Plane-wave PAW DFT on slabs in the DFT code, with no zero-point terms. A learned potential proposed the structures, r²SCAN+rVV10 converged them, and any other method is a single point on those. This sort of step hasn't been checked against measurements. Where 17 of our saddles' energies from the gas were set against experiments, mostly for small molecules on silicon and metals, r²SCAN+rVV10 was off by 0.38 eV on average (70% of their mean size), and too low in 16. On the same structures the error was 0.30 eV (55%) in rev-vdW-DF2, 0.28 eV (51%) in RPBE. RPBE has no dispersion term, so can put a state that dispersion binds, as it does a large adsorbed molecule, far too high. The methods' agreement is therefore also counted without it."], "members": [{"member": "GaP", "r²SCAN+rVV10": 0.93, "HSE06-D3(BJ)": 0.98, "rev-vdW-DF2": 0.94, "RPBE": 0.9, "ωB97M-V": 1.29}, {"member": "InP", "r²SCAN+rVV10": 0.92, "HSE06-D3(BJ)": 0.99, "rev-vdW-DF2": 0.95, "RPBE": 1.03, "ωB97M-V": 1.28}, {"member": "In₀.₅Ga₀.₅P", "r²SCAN+rVV10": 0.91, "HSE06-D3(BJ)": 0.96, "rev-vdW-DF2": 0.93, "RPBE": 0.93, "ωB97M-V": 1.26}], "agreement": {"margin": 0.03, "all methods but RPBE": {"on_each_member's_sign": {"agree": 3, "disagree": 0}, "on_each_pair's_order": {"agree": 0, "disagree": 0, "too_close_to_tell": 3}}, "all methods": {"on_each_member's_sign": {"agree": 3, "disagree": 0}, "on_each_pair's_order": {"agree": 0, "disagree": 0, "too_close_to_tell": 3}}, "HSE06-D3(BJ) against r²SCAN+rVV10": {"on_each_member's_sign": {"agree": 3, "disagree": 0}, "on_each_pair's_order": {"agree": 0, "disagree": 0, "too_close_to_tell": 3}, "mean_difference": 0.0567, "mean_absolute_difference_as_percent_of_the_mean_size": 6.2, "mean_absolute_difference_in_changes_between_members_as_percent_of_their_mean_size": null}, "rev-vdW-DF2 against r²SCAN+rVV10": {"on_each_member's_sign": {"agree": 3, "disagree": 0}, "on_each_pair's_order": {"agree": 0, "disagree": 0, "too_close_to_tell": 3}, "mean_difference": 0.02, "mean_absolute_difference_as_percent_of_the_mean_size": 2.2, "mean_absolute_difference_in_changes_between_members_as_percent_of_their_mean_size": null}, "ωB97M-V against r²SCAN+rVV10": {"on_each_member's_sign": {"agree": 3, "disagree": 0}, "on_each_pair's_order": {"agree": 0, "disagree": 0, "too_close_to_tell": 3}, "mean_difference": 0.357, "mean_absolute_difference_as_percent_of_the_mean_size": 38.8, "mean_absolute_difference_in_changes_between_members_as_percent_of_their_mean_size": null}, "RPBE against r²SCAN+rVV10": {"on_each_member's_sign": {"agree": 3, "disagree": 0}, "on_each_pair's_order": {"agree": 0, "disagree": 0, "too_close_to_tell": 3}, "mean_difference": 0.0333, "mean_absolute_difference_as_percent_of_the_mean_size": 5.8, "mean_absolute_difference_in_changes_between_members_as_percent_of_their_mean_size": null}}}, {"quantity": "the largest rise on the whole way from the reactants to the products, any desorption included, in eV", "methods_and_checks": ["Plane-wave PAW DFT on slabs in the DFT code, with no zero-point terms. A learned potential proposed the structures, r²SCAN+rVV10 converged them, and any other method is a single point on those. This sort of step hasn't been checked against measurements. Where 17 of our saddles' energies from the gas were set against experiments, mostly for small molecules on silicon and metals, r²SCAN+rVV10 was off by 0.38 eV on average (70% of their mean size), and too low in 16. On the same structures the error was 0.30 eV (55%) in rev-vdW-DF2, 0.28 eV (51%) in RPBE. RPBE has no dispersion term, so can put a state that dispersion binds, as it does a large adsorbed molecule, far too high. The methods' agreement is therefore also counted without it."], "members": [{"member": "GaP", "r²SCAN+rVV10": 0.93, "HSE06-D3(BJ)": 0.98, "rev-vdW-DF2": 0.94, "RPBE": 1.27, "ωB97M-V": 1.29}, {"member": "InP", "r²SCAN+rVV10": 0.92, "HSE06-D3(BJ)": 0.99, "rev-vdW-DF2": 0.95, "RPBE": 1.28, "ωB97M-V": 1.28}, {"member": "In₀.₅Ga₀.₅P", "r²SCAN+rVV10": 0.91, "HSE06-D3(BJ)": 0.96, "rev-vdW-DF2": 0.93, "RPBE": 1.22, "ωB97M-V": 1.26}], "agreement": {"margin": 0.03, "all methods but RPBE": {"on_each_member's_sign": {"agree": 3, "disagree": 0}, "on_each_pair's_order": {"agree": 0, "disagree": 0, "too_close_to_tell": 3}}, "all methods": {"on_each_member's_sign": {"agree": 3, "disagree": 0}, "on_each_pair's_order": {"agree": 0, "disagree": 0, "too_close_to_tell": 3}}, "HSE06-D3(BJ) against r²SCAN+rVV10": {"on_each_member's_sign": {"agree": 3, "disagree": 0}, "on_each_pair's_order": {"agree": 0, "disagree": 0, "too_close_to_tell": 3}, "mean_difference": 0.0567, "mean_absolute_difference_as_percent_of_the_mean_size": 6.2, "mean_absolute_difference_in_changes_between_members_as_percent_of_their_mean_size": null}, "rev-vdW-DF2 against r²SCAN+rVV10": {"on_each_member's_sign": {"agree": 3, "disagree": 0}, "on_each_pair's_order": {"agree": 0, "disagree": 0, "too_close_to_tell": 3}, "mean_difference": 0.02, "mean_absolute_difference_as_percent_of_the_mean_size": 2.2, "mean_absolute_difference_in_changes_between_members_as_percent_of_their_mean_size": null}, "ωB97M-V against r²SCAN+rVV10": {"on_each_member's_sign": {"agree": 3, "disagree": 0}, "on_each_pair's_order": {"agree": 0, "disagree": 0, "too_close_to_tell": 3}, "mean_difference": 0.357, "mean_absolute_difference_as_percent_of_the_mean_size": 38.8, "mean_absolute_difference_in_changes_between_members_as_percent_of_their_mean_size": null}, "RPBE against r²SCAN+rVV10": {"on_each_member's_sign": {"agree": 3, "disagree": 0}, "on_each_pair's_order": {"agree": 0, "disagree": 0, "too_close_to_tell": 3}, "mean_difference": 0.337, "mean_absolute_difference_as_percent_of_the_mean_size": 36.6, "mean_absolute_difference_in_changes_between_members_as_percent_of_their_mean_size": null}}}, {"quantity": "the saddle's energy from the gas, in eV", "methods_and_checks": ["Plane-wave PAW DFT on slabs in the DFT code, with no zero-point terms. A learned potential proposed the structures, r²SCAN+rVV10 converged them, and any other method is a single point on those. This sort of step hasn't been checked against measurements. Where 17 of our saddles' energies from the gas were set against experiments, mostly for small molecules on silicon and metals, r²SCAN+rVV10 was off by 0.38 eV on average (70% of their mean size), and too low in 16. On the same structures the error was 0.30 eV (55%) in rev-vdW-DF2, 0.28 eV (51%) in RPBE. RPBE has no dispersion term, so can put a state that dispersion binds, as it does a large adsorbed molecule, far too high. The methods' agreement is therefore also counted without it."], "members": [{"member": "GaP", "r²SCAN+rVV10": 0.39, "HSE06-D3(BJ)": 0.35, "rev-vdW-DF2": 0.56, "RPBE": 1.27, "ωB97M-V": 0.76}, {"member": "InP", "r²SCAN+rVV10": 0.28, "HSE06-D3(BJ)": 0.28, "rev-vdW-DF2": 0.49, "RPBE": 1.28, "ωB97M-V": 0.67}, {"member": "In₀.₅Ga₀.₅P", "r²SCAN+rVV10": 0.29, "HSE06-D3(BJ)": 0.25, "rev-vdW-DF2": 0.48, "RPBE": 1.22, "ωB97M-V": 0.66}], "agreement": {"margin": 0.03, "all methods but RPBE": {"on_each_member's_sign": {"agree": 3, "disagree": 0}, "on_each_pair's_order": {"agree": 2, "disagree": 0, "too_close_to_tell": 1}}, "all methods": {"on_each_member's_sign": {"agree": 3, "disagree": 0}, "on_each_pair's_order": {"agree": 1, "disagree": 0, "too_close_to_tell": 2}}, "HSE06-D3(BJ) against r²SCAN+rVV10": {"on_each_member's_sign": {"agree": 3, "disagree": 0}, "on_each_pair's_order": {"agree": 2, "disagree": 0, "too_close_to_tell": 1}, "mean_difference": -0.0267, "mean_absolute_difference_as_percent_of_the_mean_size": 8.3, "mean_absolute_difference_in_changes_between_members_as_percent_of_their_mean_size": 36.4}, "rev-vdW-DF2 against r²SCAN+rVV10": {"on_each_member's_sign": {"agree": 3, "disagree": 0}, "on_each_pair's_order": {"agree": 2, "disagree": 0, "too_close_to_tell": 1}, "mean_difference": 0.19, "mean_absolute_difference_as_percent_of_the_mean_size": 59.4, "mean_absolute_difference_in_changes_between_members_as_percent_of_their_mean_size": 36.4}, "ωB97M-V against r²SCAN+rVV10": {"on_each_member's_sign": {"agree": 3, "disagree": 0}, "on_each_pair's_order": {"agree": 2, "disagree": 0, "too_close_to_tell": 1}, "mean_difference": 0.377, "mean_absolute_difference_as_percent_of_the_mean_size": 117.7, "mean_absolute_difference_in_changes_between_members_as_percent_of_their_mean_size": 18.2}, "RPBE against r²SCAN+rVV10": {"on_each_member's_sign": {"agree": 3, "disagree": 0}, "on_each_pair's_order": {"agree": 1, "disagree": 0, "too_close_to_tell": 2}, "mean_difference": 0.937, "mean_absolute_difference_as_percent_of_the_mean_size": 292.7, "mean_absolute_difference_in_changes_between_members_as_percent_of_their_mean_size": 109.1}}}, {"quantity": "the adsorption energy, in eV", "methods_and_checks": ["Plane-wave PAW DFT on slabs in the DFT code, with no zero-point terms. A learned potential proposed the structures, r²SCAN+rVV10 converged them, and any other method is a single point on those. This sort of step hasn't been checked against measurements. Where 17 of our saddles' energies from the gas were set against experiments, mostly for small molecules on silicon and metals, r²SCAN+rVV10 was off by 0.38 eV on average (70% of their mean size), and too low in 16. On the same structures the error was 0.30 eV (55%) in rev-vdW-DF2, 0.28 eV (51%) in RPBE. RPBE has no dispersion term, so can put a state that dispersion binds, as it does a large adsorbed molecule, far too high. The methods' agreement is therefore also counted without it."], "members": [{"member": "GaP", "r²SCAN+rVV10": -0.53, "HSE06-D3(BJ)": -0.63, "rev-vdW-DF2": -0.38, "RPBE": 0.37, "ωB97M-V": -0.53}, {"member": "InP", "r²SCAN+rVV10": -0.64, "HSE06-D3(BJ)": -0.71, "rev-vdW-DF2": -0.46, "RPBE": 0.25, "ωB97M-V": -0.61}, {"member": "In₀.₅Ga₀.₅P", "r²SCAN+rVV10": -0.62, "HSE06-D3(BJ)": -0.71, "rev-vdW-DF2": -0.45, "RPBE": 0.29, "ωB97M-V": -0.6}], "agreement": {"margin": 0.03, "all methods but RPBE": {"on_each_member's_sign": {"agree": 3, "disagree": 0}, "on_each_pair's_order": {"agree": 2, "disagree": 0, "too_close_to_tell": 1}}, "all methods": {"on_each_member's_sign": {"agree": 0, "disagree": 3}, "on_each_pair's_order": {"agree": 2, "disagree": 0, "too_close_to_tell": 1}}, "HSE06-D3(BJ) against r²SCAN+rVV10": {"on_each_member's_sign": {"agree": 3, "disagree": 0}, "on_each_pair's_order": {"agree": 2, "disagree": 0, "too_close_to_tell": 1}, "mean_difference": -0.0867, "mean_absolute_difference_as_percent_of_the_mean_size": 14.5, "mean_absolute_difference_in_changes_between_members_as_percent_of_their_mean_size": 27.3}, "rev-vdW-DF2 against r²SCAN+rVV10": {"on_each_member's_sign": {"agree": 3, "disagree": 0}, "on_each_pair's_order": {"agree": 2, "disagree": 0, "too_close_to_tell": 1}, "mean_difference": 0.167, "mean_absolute_difference_as_percent_of_the_mean_size": 27.9, "mean_absolute_difference_in_changes_between_members_as_percent_of_their_mean_size": 27.3}, "ωB97M-V against r²SCAN+rVV10": {"on_each_member's_sign": {"agree": 3, "disagree": 0}, "on_each_pair's_order": {"agree": 2, "disagree": 0, "too_close_to_tell": 1}, "mean_difference": 0.0167, "mean_absolute_difference_as_percent_of_the_mean_size": 2.8, "mean_absolute_difference_in_changes_between_members_as_percent_of_their_mean_size": 27.3}, "RPBE against r²SCAN+rVV10": {"on_each_member's_sign": {"agree": 0, "disagree": 3}, "on_each_pair's_order": {"agree": 2, "disagree": 0, "too_close_to_tell": 1}, "mean_difference": 0.9, "mean_absolute_difference_as_percent_of_the_mean_size": 150.8, "mean_absolute_difference_in_changes_between_members_as_percent_of_their_mean_size": 18.2}}}, {"quantity": "the reaction energy, in eV", "methods_and_checks": ["Plane-wave PAW DFT on slabs in the DFT code, with no zero-point terms. A learned potential proposed the structures, r²SCAN+rVV10 converged them, and any other method is a single point on those. This sort of step hasn't been checked against measurements. Where 17 of our saddles' energies from the gas were set against experiments, mostly for small molecules on silicon and metals, r²SCAN+rVV10 was off by 0.38 eV on average (70% of their mean size), and too low in 16. On the same structures the error was 0.30 eV (55%) in rev-vdW-DF2, 0.28 eV (51%) in RPBE. RPBE has no dispersion term, so can put a state that dispersion binds, as it does a large adsorbed molecule, far too high. The methods' agreement is therefore also counted without it."], "members": [{"member": "GaP", "r²SCAN+rVV10": -1.17, "HSE06-D3(BJ)": -1.27, "rev-vdW-DF2": -1.09, "RPBE": -0.97, "ωB97M-V": -1.11}, {"member": "InP", "r²SCAN+rVV10": -1.18, "HSE06-D3(BJ)": -1.26, "rev-vdW-DF2": -1.08, "RPBE": -0.95, "ωB97M-V": -1.08}, {"member": "In₀.₅Ga₀.₅P", "r²SCAN+rVV10": -1.21, "HSE06-D3(BJ)": -1.29, "rev-vdW-DF2": -1.11, "RPBE": -0.94, "ωB97M-V": -1.12}], "agreement": {"margin": 0.03, "all methods but RPBE": {"on_each_member's_sign": {"agree": 3, "disagree": 0}, "on_each_pair's_order": {"agree": 0, "disagree": 0, "too_close_to_tell": 3}}, "all methods": {"on_each_member's_sign": {"agree": 3, "disagree": 0}, "on_each_pair's_order": {"agree": 0, "disagree": 0, "too_close_to_tell": 3}}, "HSE06-D3(BJ) against r²SCAN+rVV10": {"on_each_member's_sign": {"agree": 3, "disagree": 0}, "on_each_pair's_order": {"agree": 0, "disagree": 0, "too_close_to_tell": 3}, "mean_difference": -0.0867, "mean_absolute_difference_as_percent_of_the_mean_size": 7.3, "mean_absolute_difference_in_changes_between_members_as_percent_of_their_mean_size": null}, "rev-vdW-DF2 against r²SCAN+rVV10": {"on_each_member's_sign": {"agree": 3, "disagree": 0}, "on_each_pair's_order": {"agree": 0, "disagree": 0, "too_close_to_tell": 3}, "mean_difference": 0.0933, "mean_absolute_difference_as_percent_of_the_mean_size": 7.9, "mean_absolute_difference_in_changes_between_members_as_percent_of_their_mean_size": null}, "ωB97M-V against r²SCAN+rVV10": {"on_each_member's_sign": {"agree": 3, "disagree": 0}, "on_each_pair's_order": {"agree": 0, "disagree": 0, "too_close_to_tell": 3}, "mean_difference": 0.0833, "mean_absolute_difference_as_percent_of_the_mean_size": 7.0, "mean_absolute_difference_in_changes_between_members_as_percent_of_their_mean_size": null}, "RPBE against r²SCAN+rVV10": {"on_each_member's_sign": {"agree": 3, "disagree": 0}, "on_each_pair's_order": {"agree": 0, "disagree": 0, "too_close_to_tell": 3}, "mean_difference": 0.233, "mean_absolute_difference_as_percent_of_the_mean_size": 19.7, "mean_absolute_difference_in_changes_between_members_as_percent_of_their_mean_size": null}}}]}